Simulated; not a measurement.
{"formula": "Hf4RhGa", "space_group": "I422", "property": "relaxed structure and formation energy", "method": {"name": "r²SCAN", "program": "dft", "known_error": "On alloys and other crystals with few anions or none in our tests, it missed measured formation enthalpies by 0.05 eV per atom and volumes by 1.5% on average. Its competing phases and elements may have used any of our builds. Put on one zero, their energies agreed within 0.13 meV per atom in nine of ten, but about one magnetic run in fifty ended in another state."}, "notes": ["A learned potential took the relaxation's first steps, and DFT finished it. No distortion of lower symmetry was looked for, except any that an order of spins or orbitals brings, so the crystal may be unstable against one.", "The values with spin–orbit coupling rest on a further run, with no atom moved. All the others leave it out.", "The hull is built from a list of measured and predicted phases of these elements, in the same method. Most of those were relaxed by a learned potential and then loosely by DFT, which in a few left the potential's cell as it was.", "In our tests the cohesive energies of 22 transition metals missed by 0.4 eV per atom on average, and a compound carries its elements' errors in proportion.", "The states at the Fermi level are averaged over about 0.1 eV.", "The formation energy is relative to hcp Hf, fcc Rh and α-Ga.", "Our list of phases has no other structure of this formula, so none was compared."], "structure": {"cell": {"a": 6.6, "c": 5.302}, "sites": [["Hf", "8j", 0.159, 0.659, 0.25], ["Rh", "2a", 0, 0, 0], ["Ga", "2b", 0, 0, 0.5]], "relaxed_in": "r²SCAN", "before_relaxation": {"source": "a calculated one from the Alexandria database", "space_group": "I422", "cell": {"a": 6.646, "c": 5.295}, "sites": [["Hf", "8j", 0.1583, 0.6583, 0.25], ["Rh", "2a", 0, 0, 0], ["Ga", "2b", 0, 0, 0.5]]}}, "values": {"formation_energy_eV_per_atom": -0.514, "energy_above_hull_meV_per_atom": 39, "cohesive_energy_eV_per_atom": 6.14, "band_gap_eV": 0.0, "states_at_fermi_level_per_eV_per_atom": 0.56, "unenhanced_sommerfeld_coefficient_mJ_per_K2_per_mol_of_atoms": 1.32, "density_g_per_cm3": 12.75, "volume_Å3_per_atom": 19.25, "magnetic_order": "none", "formation_energy_with_spin_orbit_eV_per_atom": -0.517, "band_gap_with_spin_orbit_eV": 0.0, "states_at_fermi_level_with_spin_orbit_per_eV_per_atom": 0.57, "dimensions_of_bonding": 3, "is_polar": false, "nearest_neighbours_Å": {"Rh–Ga": 2.65, "Hf–Rh": 2.81}, "neighbours": {"Hf": "2 Rh at 2.81 Å, 2 Ga at 2.81 Å and 11 Hf at 2.97 to 3.51 Å", "Rh": "2 Ga at 2.65 Å and 8 Hf at 2.81 Å", "Ga": "2 Rh at 2.65 Å and 8 Hf at 2.81 Å"}, "lowest_mixture_of_other_formulas": [{"formula": "Hf2Ga", "space_group": "I4/mcm", "share_of_atoms": 0.5, "formation_energy_eV_per_atom": -0.466, "structure_is_from": "the Materials Project"}, {"formula": "Hf2Rh", "space_group": "I4/mmm", "share_of_atoms": 0.5, "formation_energy_eV_per_atom": -0.641, "structure_is_by_analogy": true}], "energy_above_that_mixture_meV_per_atom": 39}, "notes_on_the_results": {"notes": ["No lower state came from starting with parallel spins."]}, "run_times": {"relaxation_and_ground_state": ["The learned potential PET-MAD, first guess at the structure, which DFT may not use (6 atoms): 12 s on 4 vCPUs (AMD EPYC).", "r²SCAN single point, 5 runs (6 atoms): from 11 s (7×7×7 k-mesh, light settings) to 21 s (768 k-points) on 4 vCPUs (AMD EPYC), summing to 83 s.", "r²SCAN relaxation (6 atoms, 7×7×7 k-mesh, 5 steps): 17 s on 4 vCPUs (AMD EPYC).", "r²SCAN relaxation (6 atoms, 768 k-points, 5 steps): 13 s on 16 vCPUs (AMD EPYC).", "r²SCAN single point with band energies (6 atoms, 360 k-points, bands at 216 k-points): 30 s on 4 vCPUs (AMD EPYC).", "r²SCAN single point with density of states (6 atoms, 6×6×6 k-mesh, 12×12×12 k-mesh for the density of states): 21 s on 4 vCPUs (AMD EPYC).", "r²SCAN+SOC single point with density of states (6 atoms, 6×6×6 k-mesh, 12×12×12 k-mesh for the density of states): 41 s on 16 vCPUs (AMD EPYC).", "Together these used 25 vCPU-minutes."]}}